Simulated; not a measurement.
{"formula": "KUO2(NO3)3", "space_group": "C2/c", "property": "barrier to an ion's migration", "of": {"ion": "K", "charge": 1, "mechanism": "vacancy", "path": "the easiest"}, "method": {"name": "HSE06 in a supercell, on paths from nudged elastic bands in the learned potential PET-OMat", "program": "The DFT code, with UPET 0.3.1 and ASE 3.30 for the paths", "known_error": "In our tests on 21 barriers of charged defects in insulators, nearly all of them vacancies, HSE06 missed the measured one by 0.16 eV on average and was too low in 17, where r²SCAN missed by 0.13 eV."}, "notes": ["The barrier is the least energy, above the lowest form of one isolated vacancy, at which the hops that were found join into an endless path. The energy to make the vacancy, its binding to other defects, and zero-point motion are left out.", "The supercell has 64 atoms and repeats every 9.2 Å, with the crystal's lattice held. The vacancy is made by removing K⁺, against a uniform background charge, so no polaron goes with it. The lattice is r²SCAN's, and HSE06's own could give another barrier. The potential has no notion of charge, so its own energies may be those of another charge.", "The potential's own figures come from structures that the learned potential PET-OMat relaxed and DFT didn't. The potential was trained on PBE, and has no notion of charge.", "HSE06 samples the supercell's whole zone with one special k-point.", "The search follows a limited number of forms and hops, and can miss a lower path.", "Fixed settings of the search for hops, unless a run says otherwise: BFGS relaxes the defect's forms to 0.015 eV/Å or for 150 steps, whichever comes first. Each hop is first relaxed halfway along, in up to 5 of the roomiest ways past the atoms in between. Only hops that may bear on a barrier, and a few more, get a band, by one of those ways. Another way gets one only if its middle lies below that band's top, so a lower way can be missed. A band starts with 5 to 9 images between its ends, and has springs of 1 eV/Å² and the improved tangent. FIRE moves it to 0.3 eV/Å or for 25 steps, and then, with its top image climbing and looser limits for the others, to 0.04 eV/Å or for 80 steps. A band that passes a resting place is split there. A top image that hasn't settled is then moved on its own, by BFGS. A hop is given up if its ends relax to other places, if over 0.12 eV/Å is left on its top image, or if an atom jumps over 2.2 Å between images. In a larger cell BFGS relaxes each form and saddle to 0.01 eV/Å or for 110 steps, with a saddle kept from moving along its unstable mode, or along its band if none is found. It counts as lost there if its fastest atom's distance to one of its 4 nearest neighbours changes by over 0.3 Å. Any band still running 120 minutes into the search is stopped, and so is any relaxation at 180 minutes.", "Fixed settings of the denser bands in PET-OMat: up to 12 hops that still have no saddle, and may decide the easiest path or the barrier that was asked for, get such bands from two starts, and keep the lower. Those have 7 to 35 images between their ends, whatever number the run has set, and springs of 5 eV/Å². FIRE moves them whole for up to 250 steps, and only then do their top images climb, by BFGS. They are given up 220 minutes into the search, and in this potential the search's other two limits on time are 180 minutes longer than usual.", "Fixed settings of DFT's correction of a hop: it takes up to 10 quasi-Newton steps, which start from the potential's force constants and move no atom over 0.2 Å. They end once the next is predicted to change the energy by under 0.02 eV, or 0.06 after the last that is allowed, and that change is added. A saddle whose first forces reach 0.15 eV/Å (rms) is also tested by a step off it, if any step is left. HSE06 takes its own such steps after the semilocal functional's, from that one's geometry and force constants wherever it has settled the cell.", "The values leave out spin–orbit coupling.", "The remaining notes are on the crystal's structure and ground state.", "Where empty 5f levels set the gap, that in r²SCAN can be far narrower than a hybrid functional's, and we haven't tested it against measurement.", "With spin–orbit coupling a gap in r²SCAN is usually too narrow, so it needn't be nearer the real one than the gap without."], "caution": "Some of these results are doubtful; see the notes after them.", "structure": {"cell": {"a": 13.427, "b": 9.836, "c": 7.776, "beta": 115.69}, "sites": [["K", "4c", 0.25, 0.25, 0], ["U", "4e", 0, 0.2299, 0.25], ["N", "4e", 0, 0.5244, 0.25], ["N", "8f", 0.164, 0.0768, 0.5698], ["O", "4e", 0, 0.6474, 0.25], ["O", "8f", 0.0682, 0.455, 0.3902], ["O", "8f", 0.0971, 0.019, 0.4162], ["O", "8f", 0.0981, 0.2313, 0.1552], ["O", "8f", 0.1484, 0.2041, 0.5799], ["O", "8f", 0.2372, 0.0158, 0.6972]], "relaxed_in": "r²SCAN", "starting_structure": "a calculated one from the Materials Project"}, "values": {"barrier_eV": 1.28, "path_crosses_the_crystal": "along [101]", "hops_calculated_in_DFT": [{"between": "two K sites", "length_Å": 6.13, "direction": "along [101]", "saddle_above_the_lowest_form_eV": 1.28}], "neighbours_of_the_moving_ion": {"at_the_limiting_saddle": "4 O at 2.42 to 2.66 Å, 3 more O at 3.02 to 3.11 Å and 4 N at 3.20 to 3.69 Å", "nearest_other_atom_there": "O at 3.67 Å", "nearest_O_when_it_is_on_its_lattice_site": "12 at 2.79 to 3.24 Å"}, "by_the_learned_potential_alone": {"barrier_without_size_correction_eV": 1.32, "energies_along_the_limiting_hop_without_size_correction_eV": [0.0, 0.0, 0.01, 0.03, 0.07, 0.11, 0.17, 0.25, 0.37, 0.52, 0.7, 0.9, 1.08, 1.2, 1.27, 1.31, 1.32, 1.3, 1.26, 1.21, 1.14, 1.07, 0.97, 0.87, 0.75, 0.62, 0.48, 0.36, 0.26, 0.2, 0.14, 0.09, 0.06, 0.03, 0.02, 0.01, 0.0], "limiting_hop_bows_by_Å": 0.7}}, "ground_state": {"method": "r²SCAN", "program": "dft", "energy_above_hull_meV_per_atom": 0, "magnetic_order": "none"}, "notes_on_the_results": {"notes": ["The search tries no hop longer than 6.7 Å, and the 1.28 eV hop is nearly that long, so it may have missed a lower path.", "The barrier isn't corrected for the strain between the defect and its periodic copies, which is often worth 0.1 eV. The potential's correction, from a cell of 320 atoms (16.6 Å), wasn't applied, since not every form and saddle could be followed into that cell.", "For comparison, r²SCAN by the DFT code puts the limiting saddle 1.24 eV above the same form of the vacancy, in the same supercell, where HSE06 has 1.28.", "On the vacancy as r²SCAN had relaxed it, HSE06 found forces of 0.80 eV/Å (rms), and took 1 step, which moved atoms by up to 0.06 Å. On the saddle as r²SCAN had relaxed it, HSE06 found forces of 0.81 eV/Å (rms), and took 1 step, which moved atoms by up to 0.07 Å.", "Of 2 candidate hops, the potential has a finished band for each. With no correction for the cell's size, it has the limiting hop's top at 1.32 eV. The lowest hop that this calculation left to the potential is one of 6.27 Å along ⟨011⟩, with its top at 1.55 eV.", "HSE06's barrier was sought only for the easiest path. In the semilocal functional, the easiest path takes 1.24 eV, and joining hops into one network in all three directions takes 1.54 eV, by a calculation that rests partly on structures which only the potential relaxed. The search tries no hop longer than 6.7 Å, and the 1.54 eV hop is nearly that long, so it may have missed a lower path.", "To the potential this lattice is squeezed, with a mean pressure of 1.3 GPa, which can shift its own values.", "In the supercell the potential has 1.32 eV for the saddle that limits its own easiest path, and on the same structures, with no atom moved, a second potential, MACE-MPA-0, has 1.32 eV."]}, "run_times": {"this_property": ["HSE06 single point, 6 runs: from 74 s (32 atoms, 12 k-points) to 1.9 min (63 atoms, 1 k-point, charged cell) on 16 vCPUs (Intel Xeon), summing to 9.5 min.", "r²SCAN single point, 5 runs: from 9 s (32 atoms, 12 k-points) to 20 s (63 atoms, 1 k-point, charged cell) on 4 vCPUs, summing to 74 s.", "The learned potential PET-OMat, relaxations and nudged elastic bands for a vacancy's hops, then single points of the smaller cell in MACE-MPA-0 (63 atoms, at least 2 paths, minima and saddles relaxed again with 319 atoms): 88 min on 16 vCPUs (AMD EPYC).", "The learned potential PET-OMat, finite-difference Hessian to precondition DFT's steps, 2 runs (63 atoms): 30 to 33 s each on 4 vCPUs (Intel Xeon).", "Together these used 26 vCPU-hours."]}}